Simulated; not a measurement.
{"formula": "EuYAgTe3", "space_group": "Cmcm", "property": "magnetic ordering temperature, exchange couplings and magnons", "method": {"name": "r²SCAN+U (U = 5.4 eV on Eu) linear response, with a classical Monte Carlo", "program": "The DFT code and UppASD 6.0.2", "known_error": "It gave 0.5 to 2.9 times the measured one, and came within a quarter for none."}, "notes": ["These values belong to the calculated collinear order, which may well not be the real one, and another order would have others.", "The spins are turned slightly, with all the electrons free to relax, and the energy is mapped on E = −Σ J e·e over pairs of unit vectors, so a positive J favours parallel spins.", "The Curie–Weiss temperature is much rougher than an ordering temperature, and can have the wrong sign where couplings compete.", "A coupling's neighbours are the number of such pairs that an atom of its first site has, on average.", "With the same couplings, quantum spins S would have mean-field and Curie–Weiss temperatures (S + 1)/S times as large as these classical ones.", "The model leaves out the spins' dipolar energy, which matters where they order at a few kelvin.", "With a U the couplings and magnons may still be too strong. Classical spins order too low, which can hide that in the temperature.", "The values leave out spin–orbit coupling.", "The remaining notes are on the crystal's structure and ground state.", "r²SCAN can make the volume of a compound of divalent Eu 5% too small.", "r²SCAN puts europium's filled 4f states too high, so the real gap may be much wider than r²SCAN's.", "The ground state's two gaps alone don't show whether spin–orbit coupling has inverted the bands.", "With spin–orbit coupling a gap in r²SCAN+rVV10 is usually too narrow, unless the bands are inverted, so it needn't be nearer the real one than the gap without.", "r²SCAN+rVV10 can choose the wrong magnetic order, or give one to a crystal that really has none."], "caution": "Some of these results are doubtful; see the notes after them.", "structure": {"cell": {"a": 4.372, "b": 14.506, "c": 11.293}, "sites": [["Ag", "4c", 0, 0.4728, 0.25], ["Eu", "4c", 0, 0.7616, 0.25], ["Y", "4a", 0, 0, 0], ["Te", "4c", 0, 0.0927, 0.25], ["Te", "8f", 0, 0.355, 0.057]], "relaxed_in": "r²SCAN+rVV10", "starting_structure": "a calculated one from the Alexandria database"}, "values": {"curie_temperature_K": 2.5, "mean_field_temperature_K": 3.5, "curie_weiss_temperature_K": 3.5, "model_keeps_the_order": true, "magnon_bandwidth_meV": 0.4, "mean_spins_with_what_they_induce_μB": {"Eu": 7.0}, "chief_couplings": [{"pair": "Eu–Eu", "distance_Å": 4.37, "neighbours": 2, "J_meV": 0.21}, {"pair": "Eu–Eu", "distance_Å": 6.06, "neighbours": 4, "J_meV": 0.09}, {"pair": "Eu–Eu", "distance_Å": 7.58, "neighbours": 4, "J_meV": 0.04}, {"pair": "Eu–Eu", "distance_Å": 8.74, "neighbours": 2, "J_meV": 0.01}]}, "ground_state": {"method": "r²SCAN+rVV10", "program": "dft", "energy_above_hull_meV_per_atom": 12, "magnetic_order": "ferromagnetic", "kind_of_order_is_decided_in_this_method": false}, "notes_on_the_results": {"notes": ["Europium's couplings are weak, so they can be sensitive to the PAW data, to the U, and to the orbitals on which that acts, which here are orthogonalised pseudo-atomic ones.", "In this calculation it is an insulator.", "All of one atom's couplings add up to: Eu +0.92 meV. The model fades them out between 7 and 14 Å, and each sum is of the faded ones, though the chief couplings are given whole.", "In the model this order is stable against every small turn, so no spiral, canting or other order lies lower. But the DFT code, with all the couplings that its k-mesh gives and none faded out, warned that the order is unstable. So it is doubtful that the order holds, though the model keeps it.", "The magnons are from linear spin-wave theory without anisotropy, and the stiffness D of ħω = Dq² is 1.2 meV Å², the geometric mean of three principal values that run from 0.90 to 1.5. That is an exchange stiffness A of 0.02 pJ/m. But the long waves depend too much on distant couplings for that to be given as a value.", "The response is on a k-mesh of 96 points, with a smearing of 0.05 eV.", "The remaining notes are on the crystal's structure and ground state.", "The crystal lies 12 meV per atom above another structure of this formula, one from OQMD in space group P2_1/m.", "The magnetic order is undecided, since the lowest states are too close to rank with confidence.", "The gap depends on the order: in r²SCAN+rVV10 and on the same k-points, another state, with opposed spins and no net moment, has a gap that is 0.06 eV wider."]}, "run_times": {"this_property": ["r²SCAN+U single point (12 atoms, 48 k-points, spin-polarised, light settings): 33 s on 4 vCPUs (Intel Xeon).", "r²SCAN+U single point with exchange couplings (12 atoms, 96 k-points, spin-polarised): 8.6 min on 16 vCPUs (Intel Xeon).", "UppASD, classical Heisenberg Monte Carlo temperature scan with the model's ground state and spin waves (2 spins and 64 couplings per cell, supercells of some thousands of spins): 1.9 min on 2 vCPUs (AMD EPYC).", "Together these used 2.4 vCPU-hours."]}}